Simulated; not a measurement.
{"formula": "Pd3IrTe8", "space_group": "C2/m", "property": "orbital make-up of the electronic states", "method": {"name": "r²SCAN+rVV10, with Löwdin's projections of the states", "program": "our DFT code", "known_error": "In our tests on 61 crystals, our DFT code and VASP agreed within 0.05 eV on a centre and 1 point on a share nine times in ten, but another choice of orbitals often changes a share by 10 to 60% of itself, and typically moves a centre by 0.1 eV, or by 0.3 for an early metal's d and 0.7 for a metal's p."}, "notes": ["Our DFT code projects the states on free atoms' orbitals, made orthogonal by Löwdin's method, and our own script averages over energy, so counts and shares are approximate.", "A shell's centre is the mean energy of the middle 80% of its filled states, over all its element's atoms, and its marks are the means around their 10% and 90% points. Its count includes its share of the bonds, so a formally empty shell has one too.", "Energies are from the Fermi level, and states are counted down to −12 eV, or −17 for Te 5s and Te 5p. A shell may have gaps between its marks, so its centre is a mean and needn't be a level. Weight in a distant band can pull a mark far out, and the centre too.", "Densities of states are of both spins, and are converged to about 5%, except beside narrow peaks and in dips. Those at the Fermi level are averaged over about 0.1 eV, so beside a steep edge they take in its tail.", "The rest of the states lies in shells that aren't named, such as most elements' outer s, or in no orbital, as between the atoms. Most metals' empty p shells aren't projected on, so their neighbours' counts and shares take in part of that weight.", "These states are calculated without spin–orbit coupling, which would split Ir 5d and Te 5p."], "values": {"filled_shells": {"Pd 4d": {"electrons_per_atom": 9.1, "centre_eV": -3.82, "lower_mark_eV": -5.4, "upper_mark_eV": -2.3}, "Ir 5d": {"electrons_per_atom": 8.1, "centre_eV": -3.02, "lower_mark_eV": -5.3, "upper_mark_eV": -1.1}, "Te 5s": {"electrons_per_atom": 1.9, "centre_eV": -11.7, "lower_mark_eV": -12.9, "upper_mark_eV": -6.8}, "Te 5p": {"electrons_per_atom": 4.1, "centre_eV": -3.49, "lower_mark_eV": -5.9, "upper_mark_eV": -0.9}}, "states_at_the_fermi_level_per_eV_per_atom": 0.31, "mean_states_per_eV_per_atom_in_ranges_from_the_fermi_level": {"−1.5 to 0 eV": 0.53, "−0.3 to 0 eV": 0.31, "0 to 0.3 eV": 0.42, "0 to 1.5 eV": 0.48}, "shares_at_the_fermi_level_percent": {"Te 5p": 68, "Pd 4d": 18, "Ir 5d": 6, "Te 5s": 5, "the rest": 4}, "states_at_the_fermi_level_per_eV_per_atom_of_its_element": {"Pd 4d": 0.22, "Ir 5d": 0.21, "Te 5s": 0.022, "Te 5p": 0.31}}, "structure": {"cell": {"a": 10.455, "b": 8.065, "c": 8.69, "beta": 126.52}, "sites": [["Pd", "2a", 0, 0, 0], ["Pd", "4f", 0.25, 0.25, 0.5], ["Ir", "2b", 0, 0.5, 0], ["Te", "4i", 0.0376, 0, 0.3343], ["Te", "4i", 0.4611, 0, 0.6698], ["Te", "8j", 0.211, 0.2553, 0.1584]], "relaxed_in": "r²SCAN+rVV10", "starting_structure": "a calculated one from the Alexandria database"}, "ground_state": {"method": "r²SCAN+rVV10", "program": "our DFT code", "energy_above_hull_meV_per_atom": 2, "magnetic_order": "none"}, "notes_on_the_results": {"notes": ["Within 1.5 eV of the Fermi level the density of states, per eV and atom and averaged over about 0.1 eV, is highest (0.73) at −1.20 eV. Within 1.5 eV of the Fermi level it is lowest (0.29) at −0.05 eV."]}, "run_times": {"this_property": ["Our DFT code, r²SCAN+rVV10 single point with density of states (12 atoms, 6×6×6 k-mesh, 12×12×12 k-mesh for the density of states): 80 s on 16 vCPUs (AMD EPYC)."]}}